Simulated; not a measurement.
{"material": "amorphous SiO₂/largely crystalline HfO₂ with an oxide layer of 50% Dy and 50% Po", "family": "dipole layers between amorphous silica and largely crystalline hafnia", "design": {"dopant": "Dy", "codopant": "Po", "share": 50}, "added_cations_1e14_per_cm2": {"Dy": 3.63, "Po": 3.63}, "method": "Learned potentials made this structure. NEP89 quenched the two films, and PET-MAD relaxed them, and then, with every mass set to 25 u, melted the middle of the stack at 5000 K, held it at 3200 K for 4.5 ps, cooled it to 1400 K in 9 ps and then to 100 K, and relaxed it. r²SCAN in our DFT code at 500 eV (PAW, Γ point, dipole correction) then relaxed it for up to 12 steps, towards 0.12 eV/Å. Atoms tagged 0 stayed where the potentials put them, and those tagged 2 moved as one body. The undoped stacks' and crystalline oxides' values were calculated beforehand in our DFT code, with the same PAW files. A threshold shift is the vacuum step of a blank, which is the same stack with a layer of HfO₂, less this stack's. The learned potential is poor for open 4f shells, so it melted Y in place of Dy, and only the DFT relaxation tells the two apart. There Dy is trivalent, with its 4f electrons held in the core, so their levels are left out of the gap.", "check_against_measurements": "This method missed its check: for six elements, differences between mean shifts were 0.32 V off, where 0.25 was allowed and predicting no change gives 0.44. That supports a large change's direction, and not its size. The other quantities are unchecked. Measured with Dy alone, in other stacks: about −0.25 V from a 1 nm cap, of which an unknown share reached the interface (Van Elshocht et al., Journal of Vacuum Science and Technology B 27, 209, 2009). No measured shift was compared for Po.", "limits": "There is no silicon channel, gate metal or fixed charge, and the layer was put at the interface by hand. The potentials have no explicit long-range electrostatics. PET-MAD's energies favour large dipoles more than r²SCAN's do, so it probably exaggerates differences between layers. The slab's free faces can set its gap. The melt's height is fixed by an assumed volume for each oxide, which the added thickness mostly repeats.", "note": "This is one small glass. Its step scatters from glass to glass by 0.6 to 1.2 V, depending on the layer, so only the mean of many is a prediction. A state's shares are as our DFT code divides it among the atoms, and another division would give other shares.", "caution": "Some of these results are doubtful; see the notes after them.", "zero_of_the_shifts": "The blank only adds HfO₂ to HfO₂, which should shift nothing, yet its vacuum step lies 0.26 ± 0.05 V from that of the stack with no layer, for an unknown cause. So the zero of these shifts is unsure by about that much, and those from the blank were mostly more negative than the measured ones.", "threshold_shift_of_all_cells_V": {"mean": -0.681, "standard_error": 0.073, "cells": 126, "mean_from_the_stack_with_no_layer": -0.402}, "r2SCAN": {"vacuum_step_hafnia_less_silica_eV": -1.869, "slab_gap_eV": 3.022, "highest_filled_state_shares": {"O": 0.95, "Si": 0.04, "Hf": 0.0, "Po": 0.0, "Dy": 0.01}, "lowest_empty_state_shares": {"O": 0.46, "Si": 0.01, "Hf": 0.04, "Po": 0.48, "Dy": 0.01}, "threshold_shift_V": 0.64, "largest_force_left_eV_per_angstrom": 1.394, "dopants": {"Dy": {"effective_coordination_number": 5.18, "oxygen_bond_angstrom": 2.246, "share_of_its_oxygens_on_Si": 0.5, "share_of_its_oxygens_on_Hf": 0.5}, "Po": {"effective_coordination_number": 4.26, "oxygen_bond_angstrom": 2.122, "share_of_its_oxygens_on_Si": 0.2, "share_of_its_oxygens_on_Hf": 0.67}}, "Si_O_Si_bridges": 42, "oxygens_on_one_Si": 12, "O_O_bonds": 0}, "structure_from_the_learned_potentials": {"cell_angstrom": [10.5, 10.5, 29.0], "elements": "O Si O O Si Si O O O O O Si O Si O Si O O Si O O O O Si Si O Si O Si O Si O O O Si Si O O Si O O O Si O Si O Si Si Si O O O Si Si O O O Si O O O O O O O Si O O O O O O O O O Hf Hf O O O O O O O O Hf O O O O O O O Hf O O O O O O Hf Hf O O O O Hf O Hf Hf O O O Hf Hf O O O O Hf O O O Hf O Hf O O O Hf Hf Hf O Hf O Hf O Hf Hf Hf Hf O O Hf O O O Po O O Dy O Dy O Dy O O O O O Dy O Po O Po Po", "tags": "1000001100100110001011011011110010101011100100010011000011100010000010102122111222221221122212122111122111111221111212211121222222222211112211111111111111111111111111", "positions_angstrom": [[8.458, 9.328, 9.547], [5.124, 1.172, 6.145], [5.323, 3.706, 8.483], [8.865, 1.651, 5.848], [7.66, 2.62, 6.367], [10.136, 1.412, 6.818], [7.622, 1.897, 12.38], [3.426, 0.758, 10.666], [8.237, 4.099, 6.115], [4.528, 6.225, 8.489], [0.692, 8.031, 12.39], [8.641, 9.618, 7.975], [7.549, 8.554, 5.124], [3.396, 0.244, 15.027], [1.0, 7.242, 15.528], [0.167, 6.698, 8.509], [8.772, 8.165, 7.273], [3.753, 8.69, 8.95], [2.192, 0.356, 9.624], [9.89, 0.076, 7.697], [0.471, 4.026, 10.012], [5.153, 1.09, 12.566], [0.75, 8.021, 7.713], [0.166, 6.751, 11.58], [3.951, 0.095, 12.061], [2.434, 0.303, 8.009], [7.266, 8.807, 10.514], [7.711, 7.926, 11.829], [1.855, 4.359, 10.78], [3.21, 4.356, 9.866], [5.025, 7.752, 8.534], [9.002, 6.321, 5.305], [6.101, 1.996, 10.235], [10.246, 2.674, 7.847], [9.189, 1.823, 11.94], [6.013, 2.256, 8.68], [9.764, 0.396, 12.316], [3.163, 4.462, 7.086], [10.494, 2.591, 9.458], [2.003, 3.389, 12.087], [6.72, 10.17, 11.172], [3.552, 1.296, 5.765], [1.809, 5.321, 6.784], [2.976, 0.163, 13.425], [9.44, 5.14, 6.333], [1.423, 5.681, 8.337], [2.34, 0.419, 6.399], [0.977, 3.111, 13.375], [8.935, 7.883, 5.665], [7.305, 10.165, 7.251], [1.517, 9.59, 10.301], [9.933, 3.063, 12.727], [4.047, 4.688, 8.478], [1.264, 8.144, 6.164], [5.156, 1.198, 7.783], [0.493, 4.634, 6.063], [6.235, 7.901, 9.652], [6.426, 1.196, 11.578], [9.213, 2.12, 10.329], [9.471, 5.82, 7.811], [0.996, 1.225, 5.994], [10.416, 8.448, 5.26], [9.573, 5.778, 12.191], [2.024, 6.709, 5.917], [6.22, 2.295, 5.655], [6.49, 9.203, 6.202], [7.465, 2.416, 7.971], [5.609, 8.139, 7.058], [10.304, 7.108, 10.01], [2.268, 9.375, 5.877], [1.231, 1.647, 9.777], [5.518, 10.246, 5.468], [4.471, 5.067, 23.826], [0.524, 5.001, 20.212], [6.955, 10.315, 22.059], [8.43, 3.316, 23.446], [10.089, 6.789, 19.594], [5.798, 6.694, 17.948], [5.358, 1.478, 20.116], [1.705, 3.312, 22.06], [4.473, 8.564, 23.823], [6.952, 3.317, 22.063], [9.678, 3.324, 21.858], [4.473, 1.566, 23.823], [1.159, 6.557, 18.322], [5.84, 5.067, 22.353], [4.43, 10.318, 21.866], [3.734, 8.265, 18.611], [5.821, 5.044, 20.246], [1.705, 6.812, 22.062], [2.031, 1.56, 23.873], [9.725, 1.568, 23.812], [5.39, 10.233, 18.028], [0.592, 5.063, 22.345], [9.206, 7.768, 18.001], [7.285, 8.567, 23.874], [2.03, 5.06, 23.875], [5.56, 8.534, 20.316], [0.253, 8.641, 20.203], [3.47, 7.462, 16.191], [6.821, 1.267, 18.36], [0.595, 8.562, 22.343], [4.427, 6.818, 21.868], [3.41, 5.208, 19.591], [4.405, 4.933, 14.587], [0.244, 1.652, 20.233], [4.686, 3.433, 19.677], [8.733, 7.147, 14.396], [5.148, 8.554, 16.83], [0.595, 1.562, 22.342], [7.286, 1.565, 23.873], [6.972, 4.846, 13.24], [8.158, 2.258, 19.431], [9.864, 10.412, 19.722], [1.891, 4.642, 18.395], [2.031, 8.564, 23.874], [7.642, 0.837, 16.65], [6.954, 6.815, 22.064], [1.708, 10.313, 22.057], [9.661, 3.412, 19.676], [7.15, 8.363, 16.471], [7.798, 5.168, 16.052], [9.724, 5.068, 23.819], [7.734, 6.41, 17.461], [9.725, 8.564, 23.814], [8.431, 6.814, 23.447], [4.425, 3.321, 21.868], [9.678, 6.817, 21.858], [7.283, 5.065, 23.876], [3.176, 3.312, 23.452], [8.432, 10.314, 23.444], [5.842, 1.565, 22.352], [9.681, 10.316, 21.858], [3.178, 10.312, 23.45], [5.901, 7.441, 14.276], [4.759, 6.765, 19.702], [2.583, 0.235, 18.944], [2.381, 5.938, 14.83], [3.177, 6.812, 23.452], [5.843, 8.566, 22.351], [4.253, 10.109, 19.683], [3.176, 2.971, 18.364], [8.7, 5.358, 19.011], [8.726, 9.708, 16.877], [9.421, 9.603, 15.029], [4.678, 9.841, 15.376], [1.621, 5.917, 11.254], [8.773, 5.111, 14.032], [10.443, 10.496, 17.774], [2.026, 10.14, 15.747], [1.7, 1.398, 17.389], [4.246, 9.043, 11.89], [2.744, 7.994, 10.803], [8.068, 10.142, 18.991], [4.45, 3.535, 16.296], [2.678, 4.818, 16.578], [3.527, 1.695, 15.763], [5.806, 3.088, 17.998], [0.422, 3.262, 18.094], [1.104, 4.513, 14.224], [0.62, 10.015, 13.625], [3.215, 6.756, 13.223], [1.794, 8.259, 17.1], [1.093, 1.776, 14.23], [7.586, 8.65, 13.805], [5.186, 6.019, 13.044]]}, "structure_after_r2SCAN": {"cell_angstrom": [10.5, 10.5, 29.0], "elements": "O Si O O Si Si O O O O O Si O Si O Si O O Si O O O O Si Si O Si O Si O Si O O O Si Si O O Si O O O Si O Si O Si Si Si O O O Si Si O O O Si O O O O O O O Si O O O O O O O O O Hf Hf O O O O O O O O Hf O O O O O O O Hf O O O O O O Hf Hf O O O O Hf O Hf Hf O O O Hf Hf O O O O Hf O O O Hf O Hf O O O Hf Hf Hf O Hf O Hf O Hf Hf Hf Hf O O Hf O O O Po O O Dy O Dy O Dy O O O O O Dy O Po O Po Po", "tags": "1000001100100110001011011011110010101011100100010011000011100010000010102122111222221221122212122111122111111221111212211121222222222211112211111111111111111111111111", "positions_angstrom": [[8.481, 9.322, 9.547], [5.124, 1.172, 6.145], [5.323, 3.706, 8.483], [8.865, 1.651, 5.848], [7.66, 2.62, 6.367], [10.136, 1.412, 6.818], [7.791, 1.867, 12.44], [3.595, 0.959, 10.432], [8.237, 4.099, 6.115], [4.528, 6.225, 8.489], [0.605, 7.947, 12.326], [8.641, 9.618, 7.975], [7.549, 8.554, 5.124], [3.627, 0.593, 14.669], [1.23, 7.931, 15.08], [0.167, 6.698, 8.509], [8.772, 8.165, 7.273], [3.753, 8.69, 8.95], [2.263, 0.471, 9.603], [9.89, 0.076, 7.697], [0.478, 4.053, 10.024], [5.257, 1.2, 12.442], [0.75, 8.021, 7.713], [0.105, 6.671, 11.504], [4.027, 0.291, 11.844], [2.434, 0.303, 8.009], [7.303, 8.776, 10.508], [7.683, 7.79, 11.762], [1.877, 4.377, 10.766], [3.23, 4.365, 9.872], [5.025, 7.752, 8.534], [9.002, 6.321, 5.305], [6.285, 1.964, 10.209], [10.246, 2.674, 7.847], [9.366, 1.849, 11.982], [6.013, 2.256, 8.68], [10.068, 0.481, 12.322], [3.163, 4.462, 7.086], [10.514, 2.623, 9.447], [2.068, 3.488, 12.128], [6.914, 10.15, 11.298], [3.552, 1.296, 5.765], [1.809, 5.321, 6.784], [2.986, 0.523, 13.132], [9.44, 5.14, 6.333], [1.423, 5.681, 8.337], [2.34, 0.419, 6.399], [1.059, 3.455, 13.45], [8.935, 7.883, 5.665], [7.305, 10.165, 7.251], [1.657, 9.796, 10.516], [10.054, 3.104, 12.795], [4.047, 4.688, 8.478], [1.264, 8.144, 6.164], [5.156, 1.198, 7.783], [0.493, 4.634, 6.063], [6.213, 7.935, 9.66], [6.604, 1.211, 11.572], [9.283, 2.14, 10.373], [9.471, 5.82, 7.811], [0.996, 1.225, 5.994], [10.416, 8.448, 5.26], [9.423, 5.772, 12.06], [2.024, 6.709, 5.917], [6.22, 2.295, 5.655], [6.49, 9.203, 6.202], [7.465, 2.416, 7.971], [5.609, 8.139, 7.058], [10.274, 7.15, 9.98], [2.268, 9.375, 5.877], [1.296, 1.743, 9.756], [5.518, 10.246, 5.468], [4.664, 5.438, 23.313], [0.684, 5.389, 19.706], [7.149, 10.686, 21.545], [8.624, 3.687, 22.932], [10.234, 7.173, 19.054], [6.108, 7.088, 17.463], [5.556, 1.83, 19.617], [1.899, 3.684, 21.546], [4.667, 8.936, 23.309], [7.146, 3.688, 21.549], [9.871, 3.695, 21.345], [4.667, 1.937, 23.31], [1.308, 6.93, 17.798], [6.034, 5.438, 21.84], [4.624, 10.689, 21.352], [3.934, 8.596, 18.149], [6.031, 5.392, 19.734], [1.899, 7.184, 21.548], [2.224, 1.932, 23.36], [9.919, 1.939, 23.298], [5.625, 10.548, 17.523], [0.786, 5.434, 21.831], [9.381, 8.13, 17.479], [7.478, 8.938, 23.36], [2.224, 5.431, 23.361], [5.788, 8.893, 19.807], [0.451, 9.005, 19.674], [3.633, 7.776, 15.816], [7.007, 1.631, 17.85], [0.789, 8.933, 21.829], [4.62, 7.189, 21.354], [3.617, 5.614, 19.106], [4.356, 5.241, 14.097], [0.468, 2.054, 19.724], [4.855, 3.787, 19.186], [8.634, 7.052, 14.566], [5.318, 8.842, 16.33], [0.789, 1.933, 21.828], [7.48, 1.936, 23.359], [6.865, 4.942, 12.958], [8.363, 2.607, 18.916], [10.101, 10.817, 19.243], [2.074, 5.027, 17.955], [2.224, 8.935, 23.36], [7.886, 1.212, 16.164], [7.148, 7.186, 21.55], [1.902, 10.684, 21.543], [9.827, 3.805, 19.152], [7.342, 8.812, 15.971], [7.517, 5.028, 15.802], [9.917, 5.439, 23.305], [7.946, 6.715, 16.753], [9.919, 8.935, 23.3], [8.625, 7.185, 22.933], [4.619, 3.692, 21.354], [9.872, 7.188, 21.344], [7.477, 5.436, 23.363], [3.37, 3.683, 22.938], [8.625, 10.685, 22.93], [6.036, 1.936, 21.838], [9.875, 10.687, 21.344], [3.371, 10.683, 22.936], [5.943, 7.601, 14.175], [5.016, 7.117, 19.212], [2.825, 0.536, 18.345], [2.445, 6.379, 14.481], [3.371, 7.183, 22.938], [6.037, 8.937, 21.838], [4.464, 10.472, 19.16], [3.318, 3.355, 17.93], [8.891, 5.724, 18.384], [8.954, 10.085, 16.501], [9.671, 9.657, 14.701], [4.889, 10.123, 14.867], [1.586, 5.925, 11.223], [8.625, 5.031, 13.827], [10.684, 10.85, 17.297], [2.301, 10.467, 15.445], [1.836, 1.88, 16.802], [4.292, 9.236, 11.725], [2.759, 8.043, 10.754], [8.3, 10.51, 18.524], [4.671, 3.945, 15.823], [2.818, 5.172, 16.125], [3.883, 2.02, 15.382], [5.954, 3.396, 17.537], [0.572, 3.687, 17.586], [1.021, 5.015, 13.972], [0.942, 9.825, 13.387], [3.287, 7.132, 12.834], [2.048, 8.717, 16.812], [1.325, 2.418, 14.626], [7.755, 8.716, 13.696], [5.293, 6.429, 12.728]]}, "notes_on_the_results": {"known_limit": "Where our DFT code holds a lanthanide's 4f shell in the core, it uses pslibrary's PAW files with an added f projector. That projector was set by agreement with VASP, so a repeat in VASP isn't wholly independent. "}, "run_times": ["melt and quench of 2 cells with the learned potential PET-MAD, 64 runs (166 atoms): 2,064 to 7,037 s each on 4 vCPUs (AMD EPYC, Intel Xeon).", "r²SCAN relaxation in our DFT code, 128 runs (166 atoms): 518 to 2,985 s each on 16 vCPUs (AMD EPYC, Intel Xeon).", "HSE06 single point in our DFT code, 4 runs (166 atoms): 875 to 1,582 s each on 16 vCPUs (AMD EPYC, Intel Xeon)."]}